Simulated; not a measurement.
{"formula": "Ti5AlSn3", "space_group": "P6_3/mcm", "property": "altermagnetism and spin splitting", "method": {"name": "r²SCAN", "program": "dft", "known_error": "Its classing of a given order agreed with a second analysis for all 137 antiferromagnets in our tests, so it is as sure as the calculated order and structure."}, "notes": ["The values leave out spin–orbit coupling.", "The remaining notes are on the crystal's structure and ground state.", "r²SCAN can give a metal moments that are too large, or that the real one lacks, and can choose the wrong order."], "values": {"is_altermagnet": false, "largest_spin_moment_within_a_sphere_μB": 0.61}, "structure": {"cell": {"a": 8.218, "c": 5.589}, "sites": [["Ti", "4d", "1/3", "2/3", 0], ["Ti", "6g", 0.2718, 0, 0.25], ["Al", "2b", 0, 0, 0], ["Sn", "6g", 0.6155, 0, 0.25]], "relaxed_in": "r²SCAN", "starting_structure": "a calculated one from the Alexandria database"}, "ground_state": {"method": "r²SCAN", "program": "dft", "energy_above_hull_meV_per_atom": 0, "magnetic_order": "antiferromagnetic"}, "notes_on_the_results": {"notes": ["In the calculated order, spins are parallel out to 2.79 Å, and opposed in 1/3 of the Ti1–Ti1 pairs at 4.74 Å and in 1/3 at 5.51 Å. An element's sites are numbered as they come in the structure. The real crystal's pattern can be another.", "It isn't an altermagnet, since a translation takes one spin's atoms to the other's, which makes the two spins' bands the same at every k-point. None of the orders that were searched is one."]}}